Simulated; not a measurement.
{"material": "amorphous Al₀.₆Sc₀.₄O₁.₂₉N₀.₁₄ on GaN", "family": "amorphous insulators on GaN and silicon carbide", "design": {"channel": "GaN", "host": "Al", "guest": "Sc", "share": 0.4, "nitrogen": 0.1}, "what": "one cell of amorphous Al₀.₆Sc₀.₄O₁.₂₉N₀.₁₄", "formula": "Al29Sc20N7O63", "method": "Quenched from the melt with the learned potential PET-MAD, which also gave the vibrations, and relaxed with its cell in r²SCAN (our DFT code). The gap with vibrations is from one snapshot, so its difference from the gap at rest is noisy. A gap is at Γ. It passes over one filled level for every 20 anions, and up to as many empty ones that are spread over fewer than ten atoms. The number of empty levels that are passed over is 0 in r²SCAN, 0 in HSE06, and in dielectric-dependent PBE0 0 at rest and 1 in the snapshot. So those four gaps may not all end on the same level. With no empty level passed over in each, and the same filled ones, the gaps would be 3.90, 4.98, 6.02 and 6.06 eV. Our DFT code is version 0.2.0, and VASP is version 6.6.1, in our patched build r10. PET-MAD gives forces in two ways, as the gradient of its energy and by a quicker direct prediction, which needn't agree with it. This cell was quenched with the gradient, and the glasses in the method's own check against measurements with the direct forces. The optical permittivity is from r²SCAN in VASP.", "check_against_measurements": {"summary": "Barriers for holes were compared with 18 photoemission values from three groups, mostly of simple oxides on GaN. A change of insulator within one group's values was 0.63 eV off, against 1.03 eV for predicting no change, but among the metal oxides alone it was hardly better than predicting no change. Barriers for electrons failed the same check (1.6 eV off, no better than no change), and oxynitrides, the interface's own dipole and the other properties are unchecked.", "properties": {"barrier for holes": {"bar": "missed, with an error in a change of 0.63 eV, where 0.5 was allowed and predicting no change gives 1.03", "least_change_taken_as_resolved": "0.65 eV"}}, "failed": {"barrier for electrons": "an error in a change of 1.63 eV, against a bar of 0.50 and 1.60 for predicting no change"}}, "known_limit": "Against 12 measured cases on GaN and SiC, ten of this method's conduction edges were within about 0.8 eV, as often high as low. MgO's was about 3 eV too low, and that of an oxide of Al and Ti 1.5 eV too high. So a change in the barrier for electrons between insulators was no better than predicting none.", "caveats": ["By our own rule, a cell is partly crystallised if its cations' strongest Bragg peak is over half a perfect crystal's. Glassy ones have 0.15 to 0.4 of it, and some lie between.", "The hybrid's gaps of these glasses can miss those of real films by about 2 eV either way. Silica's is 9.9 eV against a measured 8.9 (Afanas'ev and Stesmans, 2000), and MgO's barriers on GaN are 2.3 eV for holes and 0.1 for electrons, against a measured 1.2 and 2.8 (Supardan and colleagues, 2019)."], "quench_ps": 13.8, "partly_crystallised": false, "density_g_cm3": 3.364, "optical_permittivity_zz": 3.554, "gap_ev": {"r2scan": 3.902, "hse06": 4.985, "dielectric_dependent_pbe0": 6.019, "dielectric_dependent_pbe0_with_vibrations": 6.125}, "cations": {"Al": {"anions_around": 4.552, "median_bond_angstrom": 1.823}, "Sc": {"anions_around": 5.75, "median_bond_angstrom": 2.124}}, "largest_force_left_ev_angstrom": 0.034, "structure_from_learned_potential": {"lattice_angstrom": [[11.147, 0.0, 0.0], [0.0, 11.147, 0.0], [0.0, 0.0, 11.147]], "sites_fractional": [["Sc", 0.9377, 0.1828, 0.413], ["Al", 0.0935, 0.1854, 0.0043], ["Sc", 0.6385, 0.9709, 0.4134], ["Al", 0.9667, 0.9039, 0.4121], ["Sc", 0.2087, 0.0098, 0.7828], ["O", 0.4439, 0.5928, 0.6362], ["O", 0.2435, 0.8356, 0.8483], ["O", 0.7093, 0.864, 0.1332], ["O", 0.9728, 0.2825, 0.9757], ["Al", 0.9127, 0.8021, 0.6715], ["O", 0.3027, 0.4717, 0.786], ["Al", 0.6415, 0.865, 0.7614], ["O", 0.2706, 0.3436, 0.2496], ["N", 0.457, 0.547, 0.3771], ["Sc", 0.4894, 0.1149, 0.7246], ["Al", 0.1838, 0.7199, 0.5021], ["O", 0.6304, 0.0914, 0.0194], ["Al", 0.1095, 0.335, 0.2262], ["O", 0.1057, 0.1843, 0.162], ["Sc", 0.2928, 0.8335, 0.0505], ["O", 0.4379, 0.6833, 0.9116], ["O", 0.8748, 0.0974, 0.7856], ["O", 0.0345, 0.411, 0.7048], ["O", 0.0205, 0.8969, 0.746], ["O", 0.6699, 0.3049, 0.1456], ["O", 0.9612, 0.8254, 0.9549], ["Sc", 0.163, 0.3867, 0.8486], ["O", 0.248, 0.5797, 0.2732], ["Sc", 0.2488, 0.2241, 0.5922], ["N", 0.0045, 0.3529, 0.3426], ["O", 0.783, 0.2982, 0.3816], ["O", 0.3366, 0.4716, 0.051], ["Al", 0.9622, 0.5034, 0.0412], ["O", 0.7752, 0.8727, 0.6825], ["O", 0.6489, 0.7902, 0.3822], ["O", 0.0468, 0.5268, 0.8989], ["O", 0.679, 0.6356, 0.0989], ["O", 0.9181, 0.7746, 0.5169], ["Al", 0.2169, 0.5618, 0.1165], ["Sc", 0.5389, 0.7141, 0.5055], ["O", 0.8223, 0.5168, 0.9183], ["O", 0.2712, 0.085, 0.3287], ["Sc", 0.0676, 0.417, 0.5057], ["Al", 0.6876, 0.2219, 0.2786], ["Al", 0.3764, 0.6714, 0.3018], ["Sc", 0.2957, 0.9528, 0.4511], ["Al", 0.785, 0.3685, 0.5663], ["Al", 0.5802, 0.2591, 0.0191], ["Sc", 0.444, 0.1243, 0.2736], ["O", 0.6627, 0.7854, 0.8938], ["O", 0.5937, 0.4307, 0.997], ["O", 0.7439, 0.2661, 0.9305], ["O", 0.5187, 0.2153, 0.8726], ["Al", 0.3012, 0.5229, 0.6334], ["O", 0.6433, 0.0234, 0.7909], ["O", 0.8014, 0.4089, 0.7254], ["Al", 0.7084, 0.4127, 0.8623], ["Al", 0.5715, 0.434, 0.3751], ["O", 0.8279, 0.1543, 0.1814], ["O", 0.9289, 0.6678, 0.7553], ["O", 0.6395, 0.0685, 0.2609], ["O", 0.6898, 0.4879, 0.2889], ["Al", 0.8391, 0.2701, 0.0699], ["Al", 0.7381, 0.0226, 0.1241], ["O", 0.6684, 0.6265, 0.5756], ["Al", 0.9528, 0.9751, 0.8816], ["Al", 0.8575, 0.4377, 0.3156], ["N", 0.5318, 0.2718, 0.3548], ["O", 0.8796, 0.5993, 0.3196], ["O", 0.0287, 0.0415, 0.3472], ["O", 0.9226, 0.8328, 0.2742], ["Sc", 0.7742, 0.0559, 0.6279], ["O", 0.1256, 0.8615, 0.4627], ["Sc", 0.8055, 0.7017, 0.9631], ["O", 0.5824, 0.4681, 0.7857], ["Al", 0.5453, 0.2378, 0.5148], ["Al", 0.7391, 0.1031, 0.8926], ["N", 0.6132, 0.0985, 0.5609], ["Sc", 0.9843, 0.2314, 0.7076], ["Sc", 0.7676, 0.7281, 0.2518], ["O", 0.8391, 0.003, 0.465], ["O", 0.2299, 0.6725, 0.6517], ["Al", 0.9254, 0.5091, 0.781], ["O", 0.8521, 0.422, 0.1351], ["Al", 0.5839, 0.5165, 0.6413], ["Al", 0.3133, 0.4556, 0.3647], ["O", 0.4105, 0.7421, 0.1673], ["Al", 0.4602, 0.0796, 0.9765], ["N", 0.4352, 0.1979, 0.0974], ["Al", 0.1431, 0.0525, 0.2432], ["O", 0.3681, 0.0469, 0.8456], ["O", 0.0882, 0.0519, 0.9228], ["O", 0.9198, 0.6497, 0.0927], ["O", 0.3321, 0.7561, 0.4348], ["Al", 0.6842, 0.4748, 0.1288], ["O", 0.0706, 0.2239, 0.5413], ["O", 0.6228, 0.3908, 0.5416], ["Sc", 0.0268, 0.7945, 0.1278], ["O", 0.0951, 0.4557, 0.1215], ["O", 0.8491, 0.2246, 0.5843], ["O", 0.4506, 0.9291, 0.0311], ["O", 0.8381, 0.0205, 0.9885], ["Sc", 0.0938, 0.7238, 0.8667], ["O", 0.4621, 0.9743, 0.3921], ["O", 0.2196, 0.2775, 0.9815], ["Al", 0.3248, 0.3159, 0.0955], ["O", 0.5134, 0.8291, 0.6723], ["O", 0.2799, 0.0386, 0.6107], ["Al", 0.9271, 0.6277, 0.4635], ["O", 0.165, 0.2148, 0.7543], ["O", 0.1665, 0.926, 0.1507], ["O", 0.4262, 0.2492, 0.6175], ["Sc", 0.4462, 0.5083, 0.9062], ["O", 0.8805, 0.4809, 0.5116], ["Sc", 0.3772, 0.7454, 0.7561], ["Sc", 0.5586, 0.7841, 0.0525], ["N", 0.255, 0.4163, 0.516], ["O", 0.0826, 0.6024, 0.476], ["N", 0.1666, 0.6981, 0.0428]]}, "structure_after_r2scan": {"lattice_angstrom": [[11.257, 0.026, 0.09], [0.026, 10.981, -0.228], [0.09, -0.228, 11.138]], "sites_fractional": [["Sc", 0.9352, 0.1807, 0.4118], ["Al", 0.0925, 0.1847, 0.0061], ["Sc", 0.638, 0.9718, 0.4062], ["Al", 0.9721, 0.9032, 0.4118], ["Sc", 0.2123, 0.0089, 0.7835], ["O", 0.4421, 0.5913, 0.6414], ["O", 0.2428, 0.8343, 0.8526], ["O", 0.7224, 0.8592, 0.1211], ["O", 0.9731, 0.28, 0.9758], ["Al", 0.9193, 0.8002, 0.6705], ["O", 0.295, 0.4747, 0.7892], ["Al", 0.6449, 0.8615, 0.7611], ["O", 0.2651, 0.3456, 0.2481], ["N", 0.4551, 0.5455, 0.3773], ["Sc", 0.4891, 0.113, 0.7227], ["Al", 0.1856, 0.7199, 0.5044], ["O", 0.6315, 0.0916, 0.0137], ["Al", 0.1062, 0.3387, 0.2269], ["O", 0.1066, 0.1841, 0.1626], ["Sc", 0.2954, 0.8277, 0.046], ["O", 0.4318, 0.6875, 0.9177], ["O", 0.8777, 0.0961, 0.781], ["O", 0.0289, 0.4059, 0.7078], ["O", 0.0267, 0.8965, 0.742], ["O", 0.6668, 0.3067, 0.1456], ["O", 0.9643, 0.8245, 0.9509], ["Sc", 0.1578, 0.3848, 0.8513], ["O", 0.2476, 0.5832, 0.2773], ["Sc", 0.2487, 0.2191, 0.5863], ["N", 0.0006, 0.3518, 0.3449], ["O", 0.7805, 0.2961, 0.3824], ["O", 0.3333, 0.4712, 0.0534], ["Al", 0.9585, 0.5114, 0.0467], ["O", 0.7823, 0.8694, 0.6895], ["O", 0.6503, 0.7885, 0.3821], ["O", 0.0394, 0.5267, 0.9025], ["O", 0.6753, 0.6374, 0.1084], ["O", 0.9218, 0.7782, 0.5145], ["Al", 0.213, 0.563, 0.1213], ["Sc", 0.5402, 0.7128, 0.5048], ["O", 0.8176, 0.5279, 0.9195], ["O", 0.2729, 0.0895, 0.3332], ["Sc", 0.0662, 0.4145, 0.5097], ["Al", 0.6874, 0.221, 0.2741], ["Al", 0.3781, 0.6706, 0.3025], ["Sc", 0.2992, 0.95, 0.4472], ["Al", 0.7827, 0.3691, 0.5662], ["Al", 0.5786, 0.262, 0.0179], ["Sc", 0.4449, 0.1205, 0.2674], ["O", 0.6562, 0.7826, 0.8928], ["O", 0.5913, 0.435, 0.0009], ["O", 0.7437, 0.2699, 0.9275], ["O", 0.5164, 0.2176, 0.8722], ["Al", 0.2999, 0.5226, 0.6371], ["O", 0.6443, 0.0248, 0.7854], ["O", 0.7942, 0.4168, 0.7248], ["Al", 0.7048, 0.4203, 0.8649], ["Al", 0.5707, 0.4325, 0.3786], ["O", 0.8261, 0.1565, 0.1744], ["O", 0.9421, 0.6631, 0.7432], ["O", 0.6423, 0.0647, 0.253], ["O", 0.6902, 0.4888, 0.2962], ["Al", 0.8381, 0.2722, 0.0653], ["Al", 0.7393, 0.022, 0.1147], ["O", 0.6646, 0.6278, 0.5795], ["Al", 0.9558, 0.9742, 0.876], ["Al", 0.8544, 0.4367, 0.321], ["N", 0.5322, 0.2679, 0.3545], ["O", 0.8835, 0.5975, 0.3221], ["O", 0.0321, 0.0404, 0.3454], ["O", 0.9264, 0.8334, 0.2738], ["Sc", 0.7738, 0.0539, 0.6252], ["O", 0.1291, 0.8604, 0.4578], ["Sc", 0.801, 0.7193, 0.9755], ["O", 0.5776, 0.4697, 0.7898], ["Al", 0.5442, 0.236, 0.514], ["Al", 0.7409, 0.1038, 0.887], ["N", 0.6148, 0.0973, 0.5584], ["Sc", 0.9873, 0.225, 0.703], ["Sc", 0.7772, 0.7256, 0.2522], ["O", 0.8425, 0.0021, 0.4627], ["O", 0.2308, 0.6756, 0.6533], ["Al", 0.9205, 0.5101, 0.7834], ["O", 0.8483, 0.4259, 0.1333], ["Al", 0.5828, 0.5183, 0.6473], ["Al", 0.3113, 0.4559, 0.3654], ["O", 0.4102, 0.7398, 0.169], ["Al", 0.4635, 0.0764, 0.9753], ["N", 0.4356, 0.1998, 0.0962], ["Al", 0.1482, 0.0565, 0.2448], ["O", 0.3744, 0.037, 0.8447], ["O", 0.0888, 0.0493, 0.922], ["O", 0.9138, 0.6596, 0.0998], ["O", 0.336, 0.7569, 0.4405], ["Al", 0.6818, 0.4765, 0.1345], ["O", 0.0715, 0.2196, 0.5375], ["O", 0.6208, 0.3901, 0.5435], ["Sc", 0.03, 0.803, 0.1245], ["O", 0.0892, 0.46, 0.1257], ["O", 0.8493, 0.225, 0.5845], ["O", 0.4517, 0.9323, 0.0424], ["O", 0.8369, 0.0186, 0.9789], ["Sc", 0.0962, 0.7187, 0.8618], ["O", 0.4637, 0.9741, 0.3843], ["O", 0.2175, 0.2755, 0.9807], ["Al", 0.3218, 0.3147, 0.0944], ["O", 0.5162, 0.8304, 0.6735], ["O", 0.2839, 0.0331, 0.6109], ["Al", 0.931, 0.6266, 0.4654], ["O", 0.1656, 0.2115, 0.751], ["O", 0.1724, 0.9281, 0.1488], ["O", 0.424, 0.2455, 0.6161], ["Sc", 0.4405, 0.5079, 0.9093], ["O", 0.8784, 0.4816, 0.5123], ["Sc", 0.3807, 0.7484, 0.7585], ["Sc", 0.5559, 0.7821, 0.0574], ["N", 0.2536, 0.414, 0.5163], ["O", 0.0837, 0.6008, 0.4803], ["N", 0.1651, 0.6953, 0.0418]]}, "run_times": ["r²SCAN and HSE06 on the channel's crystal in our DFT code (4 atoms): 11 s on 16 vCPUs (Intel Xeon).", "melt and quench of the insulator on the channel with PET-MAD, 10 runs (298 atoms): 1,165 to 2,798 s each on 16 vCPUs (AMD EPYC).", "r²SCAN relaxation of the stack in our DFT code, 10 runs (388 atoms): 379 to 977 s each on 16 vCPUs (AMD EPYC, Intel Xeon).", "melt, quench and vibrations of the glass with PET-MAD, on its energy's gradient, 6 runs (119 atoms): 4,737 to 4,885 s each on 4 vCPUs (AMD EPYC).", "r²SCAN relaxation of the glass in our DFT code, 6 runs (119 atoms): 87 to 179 s each on 16 vCPUs (AMD EPYC, Intel Xeon).", "levels of the glass in our DFT code, once with HSE06 and twice with dielectric-dependent PBE0, 6 runs (119 atoms): 239 to 469 s each on 16 vCPUs (AMD EPYC)."]}